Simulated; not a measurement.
{"formula": "KCaI2Br", "space_group": "P2_1/m", "property": "relaxed structure and formation energy", "method": {"name": "r²SCAN+rVV10", "program": "our DFT code"}, "notes": ["A learned potential took the relaxation's first steps, and DFT finished it. No distortion of lower symmetry was looked for, except any that an order of spins or orbitals brings, so the crystal may be unstable against one.", "The values with spin–orbit coupling rest on a further run, with no atom moved. All the others leave it out. In our tests on six compounds, our DFT code and VASP differed by 0.01 eV per atom on average in the coupling's effect on the formation energy.", "The hull is built from a list of measured and predicted phases of these elements, in the same method. Most of those were relaxed by a learned potential and then loosely by DFT, which in a few left the potential's cell as it was.", "A label such as I1 counts that element's sites, in the structure's order.", "The formation energy is relative to bcc K, fcc Ca, solid I₂ and solid Br₂.", "Our list of phases has no other structure of this formula, so none was compared.", "The gap of a halide in r²SCAN+rVV10 is typically 25 to 35% too narrow, by our tests.", "With spin–orbit coupling a gap in r²SCAN+rVV10 is usually too narrow, so it needn't be nearer the real one than the gap without."], "structure": {"cell": {"a": 9.068, "b": 4.608, "c": 9.467, "beta": 98.96}, "sites": [["K", "2e", 0.1979, 0.25, 0.3786], ["Ca", "2e", 0.3334, 0.25, 0.8366], ["I", "2e", 0.5982, 0.25, 0.3664], ["I", "2e", 0.6912, 0.25, 0.9369], ["Br", "2e", 0.0434, 0.25, 0.6945]], "relaxed_in": "r²SCAN+rVV10", "before_relaxation": {"source": "a calculated one from the Alexandria database", "space_group": "P2_1/m", "cell": {"a": 8.948, "b": 4.693, "c": 10.666, "beta": 102.44}, "sites": [["K", "2e", 0.1935, 0.25, 0.4174], ["Ca", "2e", 0.3481, 0.25, 0.8345], ["I", "2e", 0.5689, 0.25, 0.3454], ["I", "2e", 0.7013, 0.25, 0.9775], ["Br", "2e", 0.0471, 0.25, 0.686]]}}, "values": {"formation_energy_eV_per_atom": -1.891, "energy_above_hull_meV_per_atom": 43, "cohesive_energy_eV_per_atom": 3.4, "band_gap_eV": 4.1, "gap_is_direct": false, "least_direct_gap_eV": 4.18, "density_g_per_cm3": 3.51, "volume_Å3_per_atom": 39.08, "magnetic_order": "none", "formation_energy_with_spin_orbit_eV_per_atom": -1.878, "band_gap_with_spin_orbit_eV": 3.95, "least_direct_gap_with_spin_orbit_eV": 3.95, "dimensions_of_bonding": 3, "is_polar": false, "nearest_neighbours_Å": {"Ca–Br": 2.76, "Ca–I": 3.12, "K–Br": 3.18}, "neighbours": {"K": "3 Br (2 at 3.18 and 1 at 3.49 Å) and 5 I (2 at 3.63, 1 at 3.65 and 2 at 4.02 Å)", "Ca": "1 Br at 2.76 Å and 5 I (2 at 3.12, 2 at 3.18 and 1 at 3.24 Å) [CaBrI₅ octahedron, angles 84 to 100°]", "I1": "2 Ca at 3.12 Å (95° apart) and 3 K (2 at 3.63 and 1 at 3.65 Å)", "I2": "3 Ca (2 at 3.18 and 1 at 3.24 Å) and 2 K at 4.02 Å", "Br": "1 Ca at 2.76 Å and 3 K (2 at 3.18 and 1 at 3.49 Å)"}, "lowest_mixture_of_other_formulas": [{"formula": "KCaI3", "space_group": "Cmcm", "share_of_atoms": 0.667, "formation_energy_eV_per_atom": -1.798, "structure_is_from": "the Materials Project"}, {"formula": "KCaBr3", "space_group": "Cmcm", "share_of_atoms": 0.333, "formation_energy_eV_per_atom": -2.205, "structure_is_from": "the Materials Project"}], "energy_above_that_mixture_meV_per_atom": 43}, "notes_on_the_results": {"notes": ["Through its 5 I and 1 Br, Ca shares edges with 4 Ca. That count leaves out K.", "No moments survive from a start with parallel spins.", "The band gap is indirect, from a point near k = (0.27, 0, 0.33) to Γ. The least direct gap lies at Γ. Here k is in the reciprocal axes of the conventional cell."], "on_the_method": {"known_error": "On compounds with a large volume per atom in our tests, it missed measured formation enthalpies by 0.06 eV per atom and volumes by 1.7% on average. Its competing phases and elements may have used any of our builds. Put on one zero, their energies agreed within 0.13 meV per atom in nine of ten, but about one magnetic run in fifty ended in another state."}}, "run_times": {"relaxation_and_ground_state": ["The learned potential PET-MAD, first guess at the structure, which DFT may not use (10 atoms): 11 s on 4 vCPUs (Intel Xeon).", "Our DFT code, r²SCAN+rVV10 single point, 2 runs (10 atoms): 8 s (18 k-points) and 20 s (24 k-points, spin-polarised) on 4 vCPUs (Intel Xeon).", "Our DFT code, r²SCAN+rVV10 relaxation, 3 runs (10 atoms): from 10 s (24 k-points, 2 steps) to 15 s (24 k-points, 9 steps) on 16 vCPUs (Intel Xeon), summing to 37 s.", "Our DFT code, r²SCAN+rVV10 single point with band energies, 2 runs (10 atoms, 24 k-points): 8 s (bands at 32 k-points) and 15 s (bands at 72 k-points) on 16 vCPUs.", "Our DFT code, r²SCAN+rVV10 single point with band energies, 2 runs (10 atoms, 24 k-points, bands at 10 k-points): 11 to 20 s each on 4 vCPUs (Intel Xeon).", "Our DFT code, r²SCAN+rVV10+SOC single point with band energies, 2 runs (10 atoms, 18 k-points): 21 s (bands at 14 k-points) and 21 s (with a search for the band edges over many further k-points) on 16 vCPUs (Intel Xeon).", "Together these used 32 vCPU-minutes."]}}